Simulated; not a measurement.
{"material": "amorphous B₀.₅La₀.₅O₀.₉₁N₀.₃₉ on GaN", "family": "amorphous insulators on GaN and silicon carbide", "design": {"channel": "GaN", "host": "B", "guest": "La", "share": 0.5, "nitrogen": 0.3}, "what": "one periodic stack of amorphous B₀.₅La₀.₅O₀.₉₁N₀.₃₉ and GaN(0001), with two interfaces", "formula": "Ga120La25B25H18N142O51", "method": "Quenched from the melt with the learned potential PET-MAD, and partly relaxed in r²SCAN with the channel's inner planes held. The barriers use this stack's line-up, HSE06 edges for the channel, and dielectric-dependent PBE0 edges for the vibrating glass. The channel is two mirrored halves, whose backs are capped with hydrogen and face each other across a gap.", "check_against_measurements": {"summary": "Barriers for holes were compared with 18 photoemission values from three groups, mostly of simple oxides on GaN. A change of insulator within one group's values was 0.63 eV off, against 1.03 eV for predicting no change, but among the metal oxides alone it was hardly better than predicting no change. Barriers for electrons failed the same check (1.6 eV off, no better than no change), and oxynitrides, the interface's own dipole and the other properties are unchecked.", "properties": {"barrier for holes": {"bar": "missed, with an error in a change of 0.63 eV, where 0.5 was allowed and predicting no change gives 1.03", "least_change_taken_as_resolved": "0.65 eV"}}, "failed": {"barrier for electrons": "an error in a change of 1.63 eV, against a bar of 0.50 and 1.60 for predicting no change"}}, "known_limit": "Against 12 measured cases on GaN and SiC, ten of this method's conduction edges were within about 0.8 eV, as often high as low. MgO's was about 3 eV too low, and that of an oxide of Al and Ti 1.5 eV too high. So a change in the barrier for electrons between insulators was no better than predicting none.", "caveats": ["By our own rule, a cell is partly crystallised if its cations' strongest Bragg peak is over half a perfect crystal's. Glassy ones have 0.15 to 0.4 of it, and some lie between.", "The hybrid's gaps of these glasses can miss those of real films by about 2 eV either way. Silica's is 9.9 eV against a measured 8.9 (Afanas'ev and Stesmans, 2000), and MgO's barriers on GaN are 2.3 eV for holes and 0.1 for electrons, against a measured 1.2 and 2.8 (Supardan and colleagues, 2019)."], "against_photoemission": "This very pair wasn't compared. In the check's La₂O₃ on GaN, the barrier for holes is 0.97 eV below one group's measured value. Nitrogen moves the valence edge, and this design may miss by another amount.", "quench_ps": 13.8, "partly_crystallised": false, "strongest_bragg_peak_of_the_cations": 0.192, "barriers_ev": {"electrons": 1.844, "holes": 0.164}, "r2scan_gap_at_one_k_point_ev": 1.382, "largest_force_left_ev_angstrom": 0.095, "structure_from_learned_potential": {"lattice_angstrom": [[9.567, 5.524, 0.0], [-9.567, 5.524, 0.0], [0.0, 0.0, 47.609]], "sites_fractional": [["Ga", 0.9947, 0.4994, 0.5906], ["Ga", 0.1589, 0.8266, 0.5891], ["Ga", 0.0009, 0.9981, 0.5886], ["Ga", 0.1631, 0.3264, 0.5898], ["Ga", 0.3274, 0.664, 0.591], ["Ga", 0.3334, 0.1638, 0.5861], ["Ga", 0.4959, 0.4983, 0.5807], ["Ga", 0.6603, 0.8348, 0.5883], ["Ga", 0.4966, 0.9978, 0.5888], ["Ga", 0.6638, 0.3314, 0.5868], ["Ga", 0.833, 0.6726, 0.5911], ["Ga", 0.8296, 0.1624, 0.5931], ["N", 0.161, 0.661, 0.5756], ["N", 0.3298, 0.9946, 0.5758], ["N", 0.166, 0.1632, 0.5752], ["N", 0.3276, 0.4964, 0.5761], ["N", 0.493, 0.8293, 0.5751], ["N", 0.4983, 0.333, 0.5734], ["N", 0.6635, 0.6676, 0.5767], ["N", 0.8332, 0.9987, 0.5765], ["N", 0.6656, 0.1653, 0.576], ["N", 0.829, 0.5031, 0.5765], ["N", 0.9958, 0.8319, 0.5742], ["N", 0.9954, 0.3295, 0.5776], ["Ga", 0.1656, 0.6658, 0.535], ["Ga", 0.3328, 0.998, 0.5345], ["Ga", 0.1659, 0.166, 0.5343], ["Ga", 0.33, 0.4999, 0.5341], ["Ga", 0.4984, 0.8325, 0.5346], ["Ga", 0.5001, 0.3319, 0.5326], ["Ga", 0.6694, 0.6693, 0.5341], ["Ga", 0.8342, 0.0011, 0.5352], ["Ga", 0.6673, 0.1658, 0.5349], ["Ga", 0.8341, 0.5016, 0.5351], ["Ga", 0.9999, 0.8334, 0.5342], ["Ga", 0.9983, 0.3325, 0.5358], ["N", 0.0, 0.5, 0.5213], ["N", 0.1667, 0.8333, 0.5213], ["N", 0.0, 0.0, 0.5213], ["N", 0.1667, 0.3333, 0.5213], ["N", 0.3333, 0.6667, 0.5213], ["N", 0.3333, 0.1667, 0.5213], ["N", 0.5, 0.5, 0.5213], ["N", 0.6667, 0.8333, 0.5213], ["N", 0.5, 0.0, 0.5213], ["N", 0.6667, 0.3333, 0.5213], ["N", 0.8333, 0.6667, 0.5213], ["N", 0.8333, 0.1667, 0.5213], ["Ga", 0.0, 0.5, 0.4802], ["Ga", 0.1667, 0.8333, 0.4802], ["Ga", 0.0, 0.0, 0.4802], ["Ga", 0.1667, 0.3333, 0.4802], ["Ga", 0.3333, 0.6667, 0.4802], ["Ga", 0.3333, 0.1667, 0.4802], ["Ga", 0.5, 0.5, 0.4802], ["Ga", 0.6667, 0.8333, 0.4802], ["Ga", 0.5, 0.0, 0.4802], ["Ga", 0.6667, 0.3333, 0.4802], ["Ga", 0.8333, 0.6667, 0.4802], ["Ga", 0.8333, 0.1667, 0.4802], ["N", 0.1667, 0.6667, 0.4668], ["N", 0.3333, 1.0, 0.4668], ["N", 0.1667, 0.1667, 0.4668], ["N", 0.3333, 0.5, 0.4668], ["N", 0.5, 0.8333, 0.4668], ["N", 0.5, 0.3333, 0.4668], ["N", 0.6667, 0.6667, 0.4668], ["N", 0.8333, 1.0, 0.4668], ["N", 0.6667, 0.1667, 0.4668], ["N", 0.8333, 0.5, 0.4668], ["N", 0.0, 0.8333, 0.4668], ["N", 1.0, 0.3333, 0.4668], ["Ga", 0.1667, 0.6667, 0.4257], ["Ga", 0.3333, 1.0, 0.4257], ["Ga", 0.1667, 0.1667, 0.4257], ["Ga", 0.3333, 0.5, 0.4257], ["Ga", 0.5, 0.8333, 0.4257], ["Ga", 0.5, 0.3333, 0.4257], ["Ga", 0.6667, 0.6667, 0.4257], ["Ga", 0.8333, 1.0, 0.4257], ["Ga", 0.6667, 0.1667, 0.4257], ["Ga", 0.8333, 0.5, 0.4257], ["Ga", 0.0, 0.8333, 0.4257], ["Ga", 1.0, 0.3333, 0.4257], ["N", 0.0, 0.5, 0.4122], ["N", 0.1667, 0.8333, 0.4122], ["N", 0.0, 0.0, 0.4122], ["N", 0.1667, 0.3333, 0.4122], ["N", 0.3333, 0.6667, 0.4122], ["N", 0.3333, 0.1667, 0.4122], ["N", 0.5, 0.5, 0.4122], ["N", 0.6667, 0.8333, 0.4122], ["N", 0.5, 0.0, 0.4122], ["N", 0.6667, 0.3333, 0.4122], ["N", 0.8333, 0.6667, 0.4122], ["N", 0.8333, 0.1667, 0.4122], ["Ga", 0.0, 0.5, 0.3711], ["Ga", 0.1667, 0.8333, 0.3711], ["Ga", 0.0, 0.0, 0.3711], ["Ga", 0.1667, 0.3333, 0.3711], ["Ga", 0.3333, 0.6667, 0.3711], ["Ga", 0.3333, 0.1667, 0.3711], ["Ga", 0.5, 0.5, 0.3711], ["Ga", 0.6667, 0.8333, 0.3711], ["Ga", 0.5, 0.0, 0.3711], ["Ga", 0.6667, 0.3333, 0.3711], ["Ga", 0.8333, 0.6667, 0.3711], ["Ga", 0.8333, 0.1667, 0.3711], ["N", 0.1667, 0.6667, 0.3577], ["N", 0.3333, 1.0, 0.3577], ["N", 0.1667, 0.1667, 0.3577], ["N", 0.3333, 0.5, 0.3577], ["N", 0.5, 0.8333, 0.3577], ["N", 0.5, 0.3333, 0.3577], ["N", 0.6667, 0.6667, 0.3577], ["N", 0.8333, 1.0, 0.3577], ["N", 0.6667, 0.1667, 0.3577], ["N", 0.8333, 0.5, 0.3577], ["N", 0.0, 0.8333, 0.3577], ["N", 1.0, 0.3333, 0.3577], ["H", 0.3333, 1.0, 0.3363], ["H", 0.1667, 0.1667, 0.3363], ["H", 0.3333, 0.5, 0.3363], ["H", 0.5, 0.8333, 0.3363], ["H", 0.6667, 0.6667, 0.3363], ["H", 0.6667, 0.1667, 0.3363], ["H", 0.8333, 0.5, 0.3363], ["H", 0.0, 0.8333, 0.3363], ["H", 1.0, 0.3333, 0.3363], ["Ga", 0.006, 0.4982, 0.9986], ["Ga", 0.1591, 0.8263, 0.0013], ["Ga", 0.999, 0.0032, 0.9987], ["Ga", 0.1781, 0.3371, 0.9953], ["Ga", 0.3363, 0.6691, 0.0023], ["Ga", 0.332, 0.164, 0.0025], ["Ga", 0.5132, 0.4919, 0.9994], ["Ga", 0.6605, 0.8224, 0.9988], ["Ga", 0.4993, 0.9927, 0.0002], ["Ga", 0.6688, 0.3321, 0.0079], ["Ga", 0.8327, 0.6648, 0.0025], ["Ga", 0.8399, 0.1645, 0.0], ["N", 0.1674, 0.6647, 0.0145], ["N", 0.3311, 0.9944, 0.0124], ["N", 0.1673, 0.1686, 0.013], ["N", 0.3447, 0.5011, 0.0114], ["N", 0.5033, 0.8324, 0.0149], ["N", 0.4995, 0.3257, 0.0163], ["N", 0.6663, 0.6609, 0.0144], ["N", 0.8275, 0.993, 0.013], ["N", 0.6687, 0.1629, 0.0121], ["N", 0.8373, 0.4972, 0.015], ["N", 0.9977, 0.8362, 0.0141], ["N", 0.0085, 0.3336, 0.012], ["Ga", 0.1665, 0.6662, 0.055], ["Ga", 0.3328, 0.9988, 0.0545], ["Ga", 0.1655, 0.1674, 0.0541], ["Ga", 0.3344, 0.4991, 0.0536], ["Ga", 0.5011, 0.8329, 0.0552], ["Ga", 0.4987, 0.3332, 0.0566], ["Ga", 0.6661, 0.6662, 0.055], ["Ga", 0.8324, 0.9981, 0.054], ["Ga", 0.6672, 0.1642, 0.0551], ["Ga", 0.8359, 0.5014, 0.0558], ["Ga", 0.9999, 0.8348, 0.0548], ["Ga", 0.0024, 0.3343, 0.0535], ["N", 0.0, 0.5, 0.068], ["N", 0.1667, 0.8333, 0.068], ["N", 0.0, 0.0, 0.068], ["N", 0.1667, 0.3333, 0.068], ["N", 0.3333, 0.6667, 0.068], ["N", 0.3333, 0.1667, 0.068], ["N", 0.5, 0.5, 0.068], ["N", 0.6667, 0.8333, 0.068], ["N", 0.5, 0.0, 0.068], ["N", 0.6667, 0.3333, 0.068], ["N", 0.8333, 0.6667, 0.068], ["N", 0.8333, 0.1667, 0.068], ["Ga", 0.0, 0.5, 0.1091], ["Ga", 0.1667, 0.8333, 0.1091], ["Ga", 0.0, 0.0, 0.1091], ["Ga", 0.1667, 0.3333, 0.1091], ["Ga", 0.3333, 0.6667, 0.1091], ["Ga", 0.3333, 0.1667, 0.1091], ["Ga", 0.5, 0.5, 0.1091], ["Ga", 0.6667, 0.8333, 0.1091], ["Ga", 0.5, 0.0, 0.1091], ["Ga", 0.6667, 0.3333, 0.1091], ["Ga", 0.8333, 0.6667, 0.1091], ["Ga", 0.8333, 0.1667, 0.1091], ["N", 0.1667, 0.6667, 0.1225], ["N", 0.3333, 1.0, 0.1225], ["N", 0.1667, 0.1667, 0.1225], ["N", 0.3333, 0.5, 0.1225], ["N", 0.5, 0.8333, 0.1225], ["N", 0.5, 0.3333, 0.1225], ["N", 0.6667, 0.6667, 0.1225], ["N", 0.8333, 1.0, 0.1225], ["N", 0.6667, 0.1667, 0.1225], ["N", 0.8333, 0.5, 0.1225], ["N", 0.0, 0.8333, 0.1225], ["N", 1.0, 0.3333, 0.1225], ["Ga", 0.1667, 0.6667, 0.1637], ["Ga", 0.3333, 1.0, 0.1637], ["Ga", 0.1667, 0.1667, 0.1637], ["Ga", 0.3333, 0.5, 0.1637], ["Ga", 0.5, 0.8333, 0.1637], ["Ga", 0.5, 0.3333, 0.1637], ["Ga", 0.6667, 0.6667, 0.1637], ["Ga", 0.8333, 1.0, 0.1637], ["Ga", 0.6667, 0.1667, 0.1637], ["Ga", 0.8333, 0.5, 0.1637], ["Ga", 0.0, 0.8333, 0.1637], ["Ga", 1.0, 0.3333, 0.1637], ["N", 0.0, 0.5, 0.1771], ["N", 0.1667, 0.8333, 0.1771], ["N", 0.0, 0.0, 0.1771], ["N", 0.1667, 0.3333, 0.1771], ["N", 0.3333, 0.6667, 0.1771], ["N", 0.3333, 0.1667, 0.1771], ["N", 0.5, 0.5, 0.1771], ["N", 0.6667, 0.8333, 0.1771], ["N", 0.5, 0.0, 0.1771], ["N", 0.6667, 0.3333, 0.1771], ["N", 0.8333, 0.6667, 0.1771], ["N", 0.8333, 0.1667, 0.1771], ["Ga", 0.0, 0.5, 0.2182], ["Ga", 0.1667, 0.8333, 0.2182], ["Ga", 0.0, 0.0, 0.2182], ["Ga", 0.1667, 0.3333, 0.2182], ["Ga", 0.3333, 0.6667, 0.2182], ["Ga", 0.3333, 0.1667, 0.2182], ["Ga", 0.5, 0.5, 0.2182], ["Ga", 0.6667, 0.8333, 0.2182], ["Ga", 0.5, 0.0, 0.2182], ["Ga", 0.6667, 0.3333, 0.2182], ["Ga", 0.8333, 0.6667, 0.2182], ["Ga", 0.8333, 0.1667, 0.2182], ["N", 0.1667, 0.6667, 0.2317], ["N", 0.3333, 1.0, 0.2317], ["N", 0.1667, 0.1667, 0.2317], ["N", 0.3333, 0.5, 0.2317], ["N", 0.5, 0.8333, 0.2317], ["N", 0.5, 0.3333, 0.2317], ["N", 0.6667, 0.6667, 0.2317], ["N", 0.8333, 1.0, 0.2317], ["N", 0.6667, 0.1667, 0.2317], ["N", 0.8333, 0.5, 0.2317], ["N", 0.0, 0.8333, 0.2317], ["N", 1.0, 0.3333, 0.2317], ["H", 0.3333, 1.0, 0.2531], ["H", 0.1667, 0.1667, 0.2531], ["H", 0.3333, 0.5, 0.2531], ["H", 0.5, 0.8333, 0.2531], ["H", 0.6667, 0.6667, 0.2531], ["H", 0.6667, 0.1667, 0.2531], ["H", 0.8333, 0.5, 0.2531], ["H", 0.0, 0.8333, 0.2531], ["H", 1.0, 0.3333, 0.2531], ["O", 0.9677, 0.1507, 0.9194], ["B", 0.8326, 0.0347, 0.7328], ["N", 0.0394, 0.8684, 0.9057], ["La", 0.381, 0.1604, 0.8301], ["N", 0.833, 0.6285, 0.9626], ["O", 0.2859, 0.0161, 0.6742], ["N", 0.0419, 0.2665, 0.8388], ["O", 0.8427, 0.8608, 0.8169], ["O", 0.8693, 0.1753, 0.9613], ["La", 0.3984, 0.8615, 0.8158], ["B", 0.4965, 0.2949, 0.6364], ["O", 0.3469, 0.7087, 0.9637], ["N", 0.0049, 0.5344, 0.9598], ["N", 0.9469, 0.0287, 0.7373], ["O", 0.3661, 0.7793, 0.863], ["O", 0.419, 0.0607, 0.7924], ["La", 0.4102, 0.5606, 0.9348], ["O", 0.5237, 0.9959, 0.6281], ["O", 0.6869, 0.468, 0.7057], ["O", 0.1552, 0.2889, 0.6273], ["La", 0.0285, 0.1049, 0.7922], ["B", 0.6959, 0.6883, 0.8839], ["La", 0.5738, 0.9385, 0.8825], ["O", 0.4986, 0.9634, 0.9619], ["B", 0.4663, 0.1338, 0.9133], ["O", 0.4198, 0.5176, 0.8482], ["La", 0.7919, 0.243, 0.8294], ["B", 0.1444, 0.8739, 0.7989], ["La", 0.6762, 0.4046, 0.8866], ["B", 0.9439, 0.1198, 0.948], ["La", 0.2161, 0.1759, 0.6604], ["N", 0.3357, 0.9461, 0.7204], ["B", 0.6275, 0.3426, 0.7882], ["La", 0.7377, 0.2819, 0.727], ["B", 0.6527, 0.0019, 0.6302], ["O", 0.4372, 0.7501, 0.773], ["B", 0.7163, 0.4967, 0.952], ["N", 0.3359, 0.5908, 0.7212], ["O", 0.7211, 0.0414, 0.7294], ["N", 0.1489, 0.7572, 0.7874], ["O", 0.5844, 0.1451, 0.9033], ["O", 0.1287, 0.1189, 0.8652], ["La", 0.7993, 0.8843, 0.6609], ["La", 0.3074, 0.4709, 0.7645], ["O", 0.5698, 0.0685, 0.8435], ["O", 0.7952, 0.0437, 0.8082], ["O", 0.2227, 0.42, 0.6837], ["La", 0.801, 0.507, 0.6562], ["B", 0.4456, 0.8344, 0.9507], ["N", 0.1168, 0.8091, 0.6277], ["O", 0.9972, 0.0695, 0.6869], ["O", 0.5998, 0.3208, 0.7619], ["N", 0.6477, 0.3682, 0.8153], ["N", 0.9935, 0.0323, 0.9595], ["B", 0.0849, 0.1961, 0.8535], ["B", 0.2625, 0.9961, 0.7025], ["O", 0.448, 0.8114, 0.9222], ["B", 0.9746, 0.6439, 0.9612], ["O", 0.0883, 0.7856, 0.9637], ["O", 0.023, 0.9731, 0.6286], ["O", 0.6195, 0.6067, 0.9066], ["B", 0.1375, 0.6259, 0.7914], ["B", 0.7467, 0.9044, 0.813], ["La", 0.1779, 0.1229, 0.9205], ["O", 0.4858, 0.3585, 0.6599], ["La", 0.2789, 0.7991, 0.6555], ["B", 0.2299, 0.532, 0.6994], ["O", 0.6269, 0.3386, 0.6251], ["B", 0.5513, 0.7485, 0.7847], ["N", 0.5679, 0.4372, 0.9618], ["B", 0.9976, 0.3844, 0.7693], ["B", 0.0372, 0.0412, 0.713], ["O", 0.1148, 0.951, 0.7798], ["B", 0.9996, 0.5382, 0.6969], ["La", 0.3425, 0.1457, 0.7553], ["O", 0.857, 0.3244, 0.7697], ["O", 0.75, 0.428, 0.9325], ["La", 0.469, 0.8256, 0.7253], ["N", 0.8519, 0.7217, 0.6312], ["N", 0.8965, 0.3888, 0.6936], ["O", 0.172, 0.9141, 0.827], ["O", 0.0815, 0.532, 0.7682], ["N", 0.9391, 0.6315, 0.7023], ["N", 0.753, 0.6344, 0.8634], ["N", 0.5974, 0.8039, 0.8121], ["B", 0.0016, 0.8314, 0.6302], ["O", 0.6421, 0.8665, 0.6268], ["O", 0.2824, 0.242, 0.7951], ["La", 0.9753, 0.8541, 0.8606], ["O", 0.7383, 0.8314, 0.8846], ["O", 0.1352, 0.5543, 0.9031], ["O", 0.4541, 0.3364, 0.8654], ["O", 0.4766, 0.2657, 0.9226], ["O", 0.1935, 0.5907, 0.813], ["O", 0.6284, 0.7679, 0.9615], ["La", 0.2087, 0.5274, 0.8601], ["La", 0.8317, 0.8204, 0.9341], ["N", 0.6013, 0.667, 0.7694], ["N", 0.8013, 0.6583, 0.7409], ["La", 0.192, 0.7756, 0.9195], ["O", 0.3749, 0.3564, 0.7357], ["O", 0.951, 0.4699, 0.6285], ["N", 0.1475, 0.5995, 0.6932], ["O", 0.2242, 0.3723, 0.9575], ["O", 0.3559, 0.1936, 0.9639], ["O", 0.3762, 0.1916, 0.6242], ["La", 0.0046, 0.3313, 0.6553], ["B", 0.3976, 0.4213, 0.8693], ["O", 0.8434, 0.3485, 0.8727], ["La", 0.0805, 0.7854, 0.7397], ["La", 0.9397, 0.3642, 0.9234], ["B", 0.7019, 0.6651, 0.7546], ["O", 0.6254, 0.7528, 0.6923], ["O", 0.3096, 0.6566, 0.6285], ["La", 0.4784, 0.5087, 0.6975], ["La", 0.6331, 0.5931, 0.8231], ["B", 0.4691, 0.2986, 0.9508], ["N", 0.791, 0.12, 0.6331], ["B", 0.8057, 0.5846, 0.7159], ["N", 0.1546, 0.0207, 0.7167], ["O", 0.3362, 0.0234, 0.9116], ["O", 0.0647, 0.3097, 0.7689], ["O", 0.3135, 0.4102, 0.8916]]}, "structure_after_r2scan": {"lattice_angstrom": [[9.567, 5.524, 0.0], [-9.567, 5.524, 0.0], [0.0, 0.0, 47.609]], "sites_fractional": [["Ga", 0.9941, 0.4995, 0.5912], ["Ga", 0.1577, 0.8262, 0.5898], ["Ga", 0.0011, 0.9993, 0.5889], ["Ga", 0.1617, 0.3277, 0.5902], ["Ga", 0.3278, 0.6668, 0.591], ["Ga", 0.3333, 0.1653, 0.5867], ["Ga", 0.4952, 0.4986, 0.5813], ["Ga", 0.6602, 0.8354, 0.5882], ["Ga", 0.4962, 0.9985, 0.589], ["Ga", 0.6643, 0.3326, 0.5871], ["Ga", 0.8323, 0.6737, 0.5915], ["Ga", 0.8302, 0.1636, 0.5936], ["N", 0.1601, 0.6616, 0.5757], ["N", 0.3294, 0.9958, 0.5762], ["N", 0.1663, 0.1648, 0.5753], ["N", 0.3273, 0.4977, 0.5763], ["N", 0.4935, 0.8312, 0.5748], ["N", 0.4983, 0.3337, 0.5734], ["N", 0.6629, 0.6681, 0.5766], ["N", 0.8334, 0.9997, 0.5765], ["N", 0.6657, 0.1663, 0.5761], ["N", 0.829, 0.5044, 0.5765], ["N", 0.9955, 0.8327, 0.5743], ["N", 0.9945, 0.3302, 0.5775], ["Ga", 0.1653, 0.6658, 0.5353], ["Ga", 0.3326, 0.9981, 0.5349], ["Ga", 0.1658, 0.1662, 0.5346], ["Ga", 0.3298, 0.5, 0.5345], ["Ga", 0.4984, 0.8328, 0.5347], ["Ga", 0.5002, 0.3321, 0.5329], ["Ga", 0.6693, 0.6693, 0.5344], ["Ga", 0.8343, 0.0013, 0.5354], ["Ga", 0.6675, 0.166, 0.5352], ["Ga", 0.8342, 0.5019, 0.5355], ["Ga", 0.9998, 0.8335, 0.5345], ["Ga", 0.998, 0.3325, 0.5361], ["N", 0.0, 0.5, 0.5213], ["N", 0.1667, 0.8333, 0.5213], ["N", 0.0, 0.0, 0.5213], ["N", 0.1667, 0.3333, 0.5213], ["N", 0.3333, 0.6667, 0.5213], ["N", 0.3333, 0.1667, 0.5213], ["N", 0.5, 0.5, 0.5213], ["N", 0.6667, 0.8333, 0.5213], ["N", 0.5, 0.0, 0.5213], ["N", 0.6667, 0.3333, 0.5213], ["N", 0.8333, 0.6667, 0.5213], ["N", 0.8333, 0.1667, 0.5213], ["Ga", 0.0, 0.5, 0.4802], ["Ga", 0.1667, 0.8333, 0.4802], ["Ga", 0.0, 0.0, 0.4802], ["Ga", 0.1667, 0.3333, 0.4802], ["Ga", 0.3333, 0.6667, 0.4802], ["Ga", 0.3333, 0.1667, 0.4802], ["Ga", 0.5, 0.5, 0.4802], ["Ga", 0.6667, 0.8333, 0.4802], ["Ga", 0.5, 0.0, 0.4802], ["Ga", 0.6667, 0.3333, 0.4802], ["Ga", 0.8333, 0.6667, 0.4802], ["Ga", 0.8333, 0.1667, 0.4802], ["N", 0.1667, 0.6667, 0.4668], ["N", 0.3333, 1.0, 0.4668], ["N", 0.1667, 0.1667, 0.4668], ["N", 0.3333, 0.5, 0.4668], ["N", 0.5, 0.8333, 0.4668], ["N", 0.5, 0.3333, 0.4668], ["N", 0.6667, 0.6667, 0.4668], ["N", 0.8333, 1.0, 0.4668], ["N", 0.6667, 0.1667, 0.4668], ["N", 0.8333, 0.5, 0.4668], ["N", 0.0, 0.8333, 0.4668], ["N", 1.0, 0.3333, 0.4668], ["Ga", 0.1667, 0.6667, 0.4257], ["Ga", 0.3333, 1.0, 0.4257], ["Ga", 0.1667, 0.1667, 0.4257], ["Ga", 0.3333, 0.5, 0.4257], ["Ga", 0.5, 0.8333, 0.4257], ["Ga", 0.5, 0.3333, 0.4257], ["Ga", 0.6667, 0.6667, 0.4257], ["Ga", 0.8333, 1.0, 0.4257], ["Ga", 0.6667, 0.1667, 0.4257], ["Ga", 0.8333, 0.5, 0.4257], ["Ga", 0.0, 0.8333, 0.4257], ["Ga", 1.0, 0.3333, 0.4257], ["N", 0.0, 0.5, 0.4122], ["N", 0.1667, 0.8333, 0.4122], ["N", 0.0, 0.0, 0.4122], ["N", 0.1667, 0.3333, 0.4122], ["N", 0.3333, 0.6667, 0.4122], ["N", 0.3333, 0.1667, 0.4122], ["N", 0.5, 0.5, 0.4122], ["N", 0.6667, 0.8333, 0.4122], ["N", 0.5, 0.0, 0.4122], ["N", 0.6667, 0.3333, 0.4122], ["N", 0.8333, 0.6667, 0.4122], ["N", 0.8333, 0.1667, 0.4122], ["Ga", 0.0, 0.5, 0.3711], ["Ga", 0.1667, 0.8333, 0.3711], ["Ga", 0.0, 0.0, 0.3711], ["Ga", 0.1667, 0.3333, 0.3711], ["Ga", 0.3333, 0.6667, 0.3711], ["Ga", 0.3333, 0.1667, 0.3711], ["Ga", 0.5, 0.5, 0.3711], ["Ga", 0.6667, 0.8333, 0.3711], ["Ga", 0.5, 0.0, 0.3711], ["Ga", 0.6667, 0.3333, 0.3711], ["Ga", 0.8333, 0.6667, 0.3711], ["Ga", 0.8333, 0.1667, 0.3711], ["N", 0.1667, 0.6667, 0.3577], ["N", 0.3333, 1.0, 0.3577], ["N", 0.1667, 0.1667, 0.3577], ["N", 0.3333, 0.5, 0.3577], ["N", 0.5, 0.8333, 0.3577], ["N", 0.5, 0.3333, 0.3577], ["N", 0.6667, 0.6667, 0.3577], ["N", 0.8333, 1.0, 0.3577], ["N", 0.6667, 0.1667, 0.3577], ["N", 0.8333, 0.5, 0.3577], ["N", 0.0, 0.8333, 0.3577], ["N", 1.0, 0.3333, 0.3577], ["H", 0.3333, 1.0, 0.3363], ["H", 0.1667, 0.1667, 0.3363], ["H", 0.3333, 0.5, 0.3363], ["H", 0.5, 0.8333, 0.3363], ["H", 0.6667, 0.6667, 0.3363], ["H", 0.6667, 0.1667, 0.3363], ["H", 0.8333, 0.5, 0.3363], ["H", 0.0, 0.8333, 0.3363], ["H", 1.0, 0.3333, 0.3363], ["Ga", 0.0057, 0.4988, 0.9981], ["Ga", 0.1625, 0.8294, 0.0002], ["Ga", 0.0029, 0.0114, 0.9979], ["Ga", 0.1842, 0.3412, 0.9952], ["Ga", 0.3379, 0.6722, 0.0028], ["Ga", 0.336, 0.1675, 0.0021], ["Ga", 0.517, 0.4965, 0.9998], ["Ga", 0.6636, 0.8269, 0.999], ["Ga", 0.5002, 0.9961, 1.0], ["Ga", 0.67, 0.3383, 0.006], ["Ga", 0.8369, 0.6705, 0.002], ["Ga", 0.8412, 0.1691, 0.9991], ["N", 0.1679, 0.6668, 0.0144], ["N", 0.3324, 0.9969, 0.0126], ["N", 0.1718, 0.1725, 0.013], ["N", 0.348, 0.5057, 0.012], ["N", 0.5058, 0.8367, 0.015], ["N", 0.501, 0.3292, 0.0165], ["N", 0.6705, 0.6656, 0.0146], ["N", 0.8303, 0.9983, 0.0129], ["N", 0.6699, 0.1678, 0.0117], ["N", 0.8385, 0.5013, 0.0149], ["N", 0.0025, 0.8422, 0.0134], ["N", 0.0117, 0.336, 0.0118], ["Ga", 0.1662, 0.6665, 0.0547], ["Ga", 0.3327, 0.9989, 0.0542], ["Ga", 0.1662, 0.1679, 0.0539], ["Ga", 0.3348, 0.4996, 0.0536], ["Ga", 0.5015, 0.8337, 0.0551], ["Ga", 0.4991, 0.3333, 0.0564], ["Ga", 0.6667, 0.6667, 0.0549], ["Ga", 0.8327, 0.999, 0.0537], ["Ga", 0.6674, 0.1655, 0.0544], ["Ga", 0.8356, 0.5015, 0.0554], ["Ga", 0.0006, 0.8358, 0.0542], ["Ga", 0.003, 0.3346, 0.0532], ["N", 0.0, 0.5, 0.068], ["N", 0.1667, 0.8333, 0.068], ["N", 0.0, 0.0, 0.068], ["N", 0.1667, 0.3333, 0.068], ["N", 0.3333, 0.6667, 0.068], ["N", 0.3333, 0.1667, 0.068], ["N", 0.5, 0.5, 0.068], ["N", 0.6667, 0.8333, 0.068], ["N", 0.5, 0.0, 0.068], ["N", 0.6667, 0.3333, 0.068], ["N", 0.8333, 0.6667, 0.068], ["N", 0.8333, 0.1667, 0.068], ["Ga", 0.0, 0.5, 0.1091], ["Ga", 0.1667, 0.8333, 0.1091], ["Ga", 0.0, 0.0, 0.1091], ["Ga", 0.1667, 0.3333, 0.1091], ["Ga", 0.3333, 0.6667, 0.1091], ["Ga", 0.3333, 0.1667, 0.1091], ["Ga", 0.5, 0.5, 0.1091], ["Ga", 0.6667, 0.8333, 0.1091], ["Ga", 0.5, 0.0, 0.1091], ["Ga", 0.6667, 0.3333, 0.1091], ["Ga", 0.8333, 0.6667, 0.1091], ["Ga", 0.8333, 0.1667, 0.1091], ["N", 0.1667, 0.6667, 0.1225], ["N", 0.3333, 1.0, 0.1225], ["N", 0.1667, 0.1667, 0.1225], ["N", 0.3333, 0.5, 0.1225], ["N", 0.5, 0.8333, 0.1225], ["N", 0.5, 0.3333, 0.1225], ["N", 0.6667, 0.6667, 0.1225], ["N", 0.8333, 1.0, 0.1225], ["N", 0.6667, 0.1667, 0.1225], ["N", 0.8333, 0.5, 0.1225], ["N", 0.0, 0.8333, 0.1225], ["N", 1.0, 0.3333, 0.1225], ["Ga", 0.1667, 0.6667, 0.1637], ["Ga", 0.3333, 1.0, 0.1637], ["Ga", 0.1667, 0.1667, 0.1637], ["Ga", 0.3333, 0.5, 0.1637], ["Ga", 0.5, 0.8333, 0.1637], ["Ga", 0.5, 0.3333, 0.1637], ["Ga", 0.6667, 0.6667, 0.1637], ["Ga", 0.8333, 1.0, 0.1637], ["Ga", 0.6667, 0.1667, 0.1637], ["Ga", 0.8333, 0.5, 0.1637], ["Ga", 0.0, 0.8333, 0.1637], ["Ga", 1.0, 0.3333, 0.1637], ["N", 0.0, 0.5, 0.1771], ["N", 0.1667, 0.8333, 0.1771], ["N", 0.0, 0.0, 0.1771], ["N", 0.1667, 0.3333, 0.1771], ["N", 0.3333, 0.6667, 0.1771], ["N", 0.3333, 0.1667, 0.1771], ["N", 0.5, 0.5, 0.1771], ["N", 0.6667, 0.8333, 0.1771], ["N", 0.5, 0.0, 0.1771], ["N", 0.6667, 0.3333, 0.1771], ["N", 0.8333, 0.6667, 0.1771], ["N", 0.8333, 0.1667, 0.1771], ["Ga", 0.0, 0.5, 0.2182], ["Ga", 0.1667, 0.8333, 0.2182], ["Ga", 0.0, 0.0, 0.2182], ["Ga", 0.1667, 0.3333, 0.2182], ["Ga", 0.3333, 0.6667, 0.2182], ["Ga", 0.3333, 0.1667, 0.2182], ["Ga", 0.5, 0.5, 0.2182], ["Ga", 0.6667, 0.8333, 0.2182], ["Ga", 0.5, 0.0, 0.2182], ["Ga", 0.6667, 0.3333, 0.2182], ["Ga", 0.8333, 0.6667, 0.2182], ["Ga", 0.8333, 0.1667, 0.2182], ["N", 0.1667, 0.6667, 0.2317], ["N", 0.3333, 1.0, 0.2317], ["N", 0.1667, 0.1667, 0.2317], ["N", 0.3333, 0.5, 0.2317], ["N", 0.5, 0.8333, 0.2317], ["N", 0.5, 0.3333, 0.2317], ["N", 0.6667, 0.6667, 0.2317], ["N", 0.8333, 1.0, 0.2317], ["N", 0.6667, 0.1667, 0.2317], ["N", 0.8333, 0.5, 0.2317], ["N", 0.0, 0.8333, 0.2317], ["N", 1.0, 0.3333, 0.2317], ["H", 0.3333, 1.0, 0.2531], ["H", 0.1667, 0.1667, 0.2531], ["H", 0.3333, 0.5, 0.2531], ["H", 0.5, 0.8333, 0.2531], ["H", 0.6667, 0.6667, 0.2531], ["H", 0.6667, 0.1667, 0.2531], ["H", 0.8333, 0.5, 0.2531], ["H", 0.0, 0.8333, 0.2531], ["H", 1.0, 0.3333, 0.2531], ["O", 0.9824, 0.1803, 0.9197], ["B", 0.8498, 0.0769, 0.7317], ["N", 0.0535, 0.9131, 0.905], ["La", 0.3609, 0.2128, 0.8289], ["N", 0.8439, 0.646, 0.9623], ["O", 0.2825, 0.0209, 0.673], ["N", 0.0341, 0.3002, 0.8367], ["O", 0.8482, 0.9116, 0.8166], ["O", 0.8673, 0.1857, 0.9606], ["La", 0.413, 0.9065, 0.8152], ["B", 0.4994, 0.3035, 0.6365], ["O", 0.3485, 0.7081, 0.9646], ["N", 0.9919, 0.5267, 0.9599], ["N", 0.9652, 0.0722, 0.7364], ["O", 0.3575, 0.8091, 0.8626], ["O", 0.4169, 0.1038, 0.7949], ["La", 0.4232, 0.5762, 0.9354], ["O", 0.5259, 0.0012, 0.6279], ["O", 0.6996, 0.5073, 0.7051], ["O", 0.1508, 0.2938, 0.6275], ["La", 0.0268, 0.1392, 0.7893], ["B", 0.6978, 0.7215, 0.8837], ["La", 0.5703, 0.9657, 0.8845], ["O", 0.4858, 0.9637, 0.9619], ["B", 0.4942, 0.1616, 0.9132], ["O", 0.4167, 0.518, 0.845], ["La", 0.7909, 0.274, 0.8272], ["B", 0.1458, 0.9142, 0.7997], ["La", 0.6736, 0.4382, 0.8824], ["B", 0.9516, 0.1412, 0.9476], ["La", 0.2209, 0.1872, 0.6611], ["N", 0.3336, 0.9554, 0.7193], ["B", 0.6213, 0.3789, 0.791], ["La", 0.7382, 0.312, 0.7294], ["B", 0.6516, 0.0016, 0.6298], ["O", 0.443, 0.7904, 0.7694], ["B", 0.7264, 0.5193, 0.9505], ["N", 0.337, 0.6102, 0.7186], ["O", 0.7364, 0.0799, 0.7289], ["N", 0.1561, 0.7945, 0.7928], ["O", 0.6219, 0.1792, 0.9081], ["O", 0.1271, 0.1626, 0.8649], ["La", 0.8027, 0.898, 0.6603], ["La", 0.3156, 0.5073, 0.7636], ["O", 0.5903, 0.0873, 0.8442], ["O", 0.7914, 0.0808, 0.8011], ["O", 0.232, 0.4178, 0.6842], ["La", 0.7983, 0.5108, 0.6569], ["B", 0.4333, 0.8345, 0.9508], ["N", 0.1106, 0.8055, 0.6279], ["O", 0.9994, 0.082, 0.6857], ["O", 0.6037, 0.3579, 0.7645], ["N", 0.634, 0.4047, 0.8182], ["N", 0.0019, 0.053, 0.9591], ["B", 0.0772, 0.2328, 0.8524], ["B", 0.2631, 0.0076, 0.7016], ["O", 0.4367, 0.8117, 0.9223], ["B", 0.9808, 0.6486, 0.9603], ["O", 0.1019, 0.7855, 0.9622], ["O", 0.0246, 0.9756, 0.6283], ["O", 0.6242, 0.6337, 0.9058], ["B", 0.1548, 0.6673, 0.7917], ["B", 0.7479, 0.9467, 0.8095], ["La", 0.1925, 0.1543, 0.9195], ["O", 0.4929, 0.3686, 0.6603], ["La", 0.2701, 0.7972, 0.6574], ["B", 0.2311, 0.5322, 0.6977], ["O", 0.6286, 0.3439, 0.625], ["B", 0.5588, 0.7917, 0.7803], ["N", 0.5824, 0.4466, 0.9632], ["B", 0.0044, 0.431, 0.7691], ["B", 0.0459, 0.0646, 0.7122], ["O", 0.1187, 0.9815, 0.7779], ["B", 0.9966, 0.5406, 0.6968], ["La", 0.3447, 0.1755, 0.7542], ["O", 0.8641, 0.371, 0.7717], ["O", 0.7597, 0.4702, 0.9273], ["La", 0.4882, 0.8515, 0.7216], ["N", 0.8488, 0.7254, 0.6313], ["N", 0.8825, 0.3949, 0.6936], ["O", 0.1611, 0.9674, 0.8268], ["O", 0.0844, 0.5798, 0.7679], ["N", 0.9562, 0.6462, 0.704], ["N", 0.7541, 0.6741, 0.8618], ["N", 0.6014, 0.8398, 0.8084], ["B", 0.9991, 0.8331, 0.6301], ["O", 0.6379, 0.8649, 0.6262], ["O", 0.2754, 0.2809, 0.7914], ["La", 0.972, 0.9009, 0.8601], ["O", 0.7383, 0.8635, 0.8861], ["O", 0.1066, 0.5825, 0.8975], ["O", 0.4274, 0.3416, 0.8721], ["O", 0.4909, 0.2847, 0.923], ["O", 0.227, 0.6268, 0.8087], ["O", 0.6372, 0.7757, 0.9618], ["La", 0.213, 0.5636, 0.8578], ["La", 0.8432, 0.8424, 0.934], ["N", 0.6182, 0.7219, 0.764], ["N", 0.8224, 0.7098, 0.7373], ["La", 0.1971, 0.8059, 0.9135], ["O", 0.3918, 0.3898, 0.7358], ["O", 0.9469, 0.4659, 0.6286], ["N", 0.1364, 0.5805, 0.6887], ["O", 0.247, 0.3766, 0.9583], ["O", 0.3718, 0.1992, 0.964], ["O", 0.3778, 0.2025, 0.6243], ["La", 0.0077, 0.3394, 0.658], ["B", 0.3904, 0.4428, 0.8698], ["O", 0.8354, 0.3794, 0.8698], ["La", 0.0953, 0.8052, 0.742], ["La", 0.9224, 0.3772, 0.9197], ["B", 0.7215, 0.7181, 0.7506], ["O", 0.6179, 0.7847, 0.6906], ["O", 0.3106, 0.6669, 0.6282], ["La", 0.4874, 0.5307, 0.6973], ["La", 0.642, 0.6428, 0.821], ["B", 0.4828, 0.3096, 0.9514], ["N", 0.7919, 0.1158, 0.6331], ["B", 0.8235, 0.6196, 0.7152], ["N", 0.1634, 0.0438, 0.7158], ["O", 0.3706, 0.0494, 0.9065], ["O", 0.0713, 0.357, 0.767], ["O", 0.316, 0.4622, 0.8909]]}, "definitions": "The barrier for holes is the channel's valence edge less the insulator's, and that for electrons is the insulator's conduction edge less the channel's. By our own rule, the glass's valence edge passes over one filled level for every 20 anions, which in oxides usually puts it 0.2 to 0.7 eV under the highest, and with nitrogen can put it further. Its conduction edge passes over up to as many empty levels that are spread over fewer than ten atoms.", "run_times": ["r²SCAN and HSE06 on the channel's crystal (4 atoms): 11 s on 16 vCPUs (Intel Xeon).", "melt, quench and vibrations of the glass with PET-MAD, 6 runs (106 atoms): 2,447 to 2,637 s each on 4 vCPUs (AMD EPYC).", "r²SCAN relaxation of the glass in the DFT code, 6 runs (106 atoms): 281 to 1,489 s each on 16 vCPUs (AMD EPYC, Intel Xeon).", "levels of the glass in the DFT code, once with HSE06 and twice with dielectric-dependent PBE0, 6 runs (106 atoms): 204 to 820 s each on 16 vCPUs (AMD EPYC, Intel Xeon).", "melt and quench of the insulator on the channel with PET-MAD, 10 runs (291 atoms): 855 to 1,903 s each on 16 vCPUs (AMD EPYC, Intel Xeon).", "r²SCAN relaxation of the stack in the DFT code, 10 runs (381 atoms): 616 to 1,017 s each on 16 vCPUs (AMD EPYC, Intel Xeon)."]}